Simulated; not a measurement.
{"film": "amorphous In–Ga–Zn oxide (In:Ga:Zn = 3:2:1)", "defect": "none", "method": "Plane-wave PAW DFT in VASP 6.6.1, with the potentials In_d, Ga_d_GW, Zn, O and H, at 450 eV, in a periodic amorphous cell of about 72 metal atoms, made self-consistent at the one k-point (¼, ¼, ¼). Each run begins with a rough one in PBEsol, which in a charged cell gives a BRMIX warning, as it starts from neutral atoms. Every run is a single point at a structure that r²SCAN relaxed in our DFT code, in a cell that a learned potential had quenched. r²SCAN and LAK are meta-GGAs, and HSE06 is a screened hybrid. A quadrupole coupling, as NMR sees it, is C_Q = eQV_zz/h, where V_zz is the largest principal value in size of the electric field gradient at the nucleus, with the atoms at rest and no spin. η is that tensor's asymmetry, from 0 to 1, and near 1 the sign of C_Q means little. Q is 2.85783 for ²H, −25.58 for ¹⁷O, 772 for ¹¹⁵In, 107 for ⁷¹Ga and 122 for ⁶⁷Zn, in mb (Pyykkö, Mol. Phys. 116, 1328, 2018), the last good to 8%. The cores are frozen, so their polarisation is left out. Semicore r²SCAN frees the s and p shells under the metals' d shells, with their _sv_GW potentials at 520 eV. In, Ga and Zn count as bonded to O within 2.65, 2.35 and 2.5 Å, and to H within 2.45, 2.2 and 2.25, and H to O within 1.3.", "film's_making": "The film is modelled by 8 cubic, periodic and stoichiometric cells of 174 atoms, with no surface and no hydrogen of their own. A learned potential cooled each from a melt, at 10 K/ps from 1,900 to 700 K, at no pressure. r²SCAN relaxed the cells to zero pressure, though a cube keeps a shear stress of about 1 GPa, and aged them: it put a vacancy (neutral, and +2) or a proton at each O, or a hydride beside each metal atom, relaxed, undid that and relaxed again, and kept any form that was over 0.04 eV lower with no O–O or metal–metal bond. A wider search can still find lower ones. A sputtered or ALD film isn't made so, and its structure may differ.", "known_errors": "Against PySCF's r²SCAN with all electrons in 11 small molecules, the gradients at In, Ga and Zn were on average 10 to 12% too small with the usual potentials, and 2 to 4% with semicore ones, which free the next s and p shells. With either they were about 4% too small at O, and 3% too large at H. In four cells of amorphous InGaZnO₄, semicore potentials raised In's by 10%, Ga's by 9% and Zn's by 4%. No value here is corrected for that. In five defects' cells with the usual potentials, a cutoff of 600 eV or four k-points moved an element's in r²SCAN by under 1% on average. No larger cell was tried, and no second code has repeated a film.", "lab_check": "Against seven measured couplings of Zn, Ga and O in crystalline oxides and hydroxides, r²SCAN's median miss was 20%, which misses our bar of 15%, LAK's 20% and HSE06's 18%. r²SCAN's were 20 to 26% too small at three Ga, 43% at the one Zn, and up to 17% too large at three O. With semicore potentials, which we tried afterwards, its median miss was 18%. We found none at In or H, or in a film.", "series": "Quadrupole couplings: perfect cells of amorphous In–Ga–Zn oxide (In:Ga:Zn = 3:2:1)", "cell": {"name": "cell 5", "atoms": "In36 Ga24 Zn12 O102", "side_Å": 12.98, "film's_density_g/cm³": 6.15}, "¹¹⁵In": {"columns": "the atom (and its neighbours), its shortest and longest bonds in Å, C_Q in MHz in r²SCAN, LAK, HSE06 and semicore r²SCAN, and η in r²SCAN", "rows": ["0 (6 O) 2.04 2.35 -209 -207 -220 220 0.98", "1 (6 O) 2.11 2.36 131 130 137 145 0.40", "2 (6 O) 2.09 2.36 -248 -246 -260 -263 0.19", "3 (4 O) 2.07 2.11 -274 -270 -292 -299 0.47", "4 (6 O) 2.02 2.50 -286 -283 -302 -301 0.70", "5 (4 O) 2.04 2.12 -241 -238 -257 -258 0.89", "6 (6 O) 2.06 2.51 -220 -220 -232 -235 0.36", "7 (6 O) 2.11 2.44 219 217 230 230 0.85", "8 (6 O) 2.11 2.23 -56 57 -58 67 0.99", "9 (6 O) 2.11 2.28 83 82 87 91 0.71", "10 (5 O) 2.00 2.32 -293 -291 -309 -317 0.86", "11 (6 O) 2.12 2.23 129 128 135 153 0.51", "12 (6 O) 2.12 2.31 -153 -152 -159 -166 0.20", "13 (6 O) 2.11 2.28 174 172 182 181 0.68", "14 (6 O) 2.09 2.56 -213 -212 -223 -224 0.72", "15 (6 O) 2.13 2.29 -173 -173 -181 -177 0.48", "16 (6 O) 2.04 2.35 281 281 296 297 0.88", "17 (6 O) 2.04 2.39 -272 -271 -285 -280 0.56", "18 (6 O) 2.13 2.52 -81 -81 -85 -86 0.45", "19 (6 O) 2.07 2.29 -269 -268 -281 -283 0.39", "20 (6 O) 2.10 2.34 207 206 216 219 0.49", "21 (5 O) 2.06 2.25 273 271 287 301 0.29", "22 (6 O) 2.09 2.40 -156 -154 -164 -182 0.39", "23 (6 O) 2.09 2.43 209 206 219 225 0.82", "24 (6 O) 2.10 2.38 285 283 300 308 0.13", "25 (6 O) 2.09 2.36 -210 -209 -223 -221 0.74", "26 (4 O) 2.04 2.13 262 259 277 286 0.41", "27 (6 O) 2.08 2.31 232 229 243 249 0.48", "28 (5 O) 2.05 2.20 287 285 303 322 0.47", "29 (6 O) 2.07 2.29 -222 -221 -234 -237 0.23", "30 (5 O) 2.08 2.27 286 283 300 314 0.55", "31 (6 O) 2.03 2.48 299 297 310 310 0.89", "32 (5 O) 2.05 2.33 -315 -313 -335 -337 0.16", "33 (5 O) 2.10 2.31 -169 -167 -179 -188 0.58", "34 (6 O) 2.07 2.48 283 280 296 300 0.42", "35 (5 O) 2.08 2.23 223 221 234 241 0.96"], "mean_size_of_C_Q_MHz": {"all": {"r²SCAN": 220, "LAK": 218, "HSE06": 231, "semicore r²SCAN": 236}, "the 3 with 4 O": {"r²SCAN": 259, "LAK": 255, "HSE06": 275, "semicore r²SCAN": 281}, "the 7 with 5 O": {"r²SCAN": 264, "LAK": 261, "HSE06": 278, "semicore r²SCAN": 288}, "the 26 with 6 O": {"r²SCAN": 204, "LAK": 202, "HSE06": 214, "semicore r²SCAN": 217}}}, "⁷¹Ga": {"columns": "the atom (and its neighbours), its shortest and longest bonds in Å, C_Q in MHz in r²SCAN, LAK, HSE06 and semicore r²SCAN, and η in r²SCAN", "rows": ["36 (4 O) 1.82 1.85 -7.5 -7.4 -7.8 -8.1 0.55", "37 (4 O) 1.84 1.91 15.1 15.1 15.9 16.6 0.28", "38 (4 O) 1.82 1.87 12.3 12.3 12.8 13.7 0.86", "39 (4 O) 1.84 1.88 9.9 10.0 10.4 10.7 0.21", "40 (4 O) 1.80 1.89 22.0 22.0 -23.0 -24.4 0.99", "41 (6 O) 1.88 2.25 -14.6 -14.8 -15.1 -15.6 0.64", "42 (4 O) 1.81 1.87 13.4 13.3 13.6 14.1 0.76", "43 (4 O) 1.84 1.89 7.2 7.2 7.7 7.9 0.65", "44 (4 O) 1.82 1.83 7.9 7.8 8.2 8.6 0.07", "45 (6 O) 1.91 2.16 16.0 16.2 16.5 17.3 0.86", "46 (4 O) 1.83 1.92 16.6 16.5 17.1 18.2 0.54", "47 (5 O) 1.83 2.08 -28.6 -28.8 -29.8 -30.6 0.32", "48 (5 O) 1.88 2.32 -16.8 -17.2 -17.6 -18.7 0.26", "49 (4 O) 1.82 1.91 -17.4 -17.4 -18.2 -18.9 0.56", "50 (4 O) 1.82 1.89 -10.6 -10.7 -11.3 -11.8 1.00", "51 (5 O) 1.91 2.01 18.3 18.4 18.7 19.6 0.65", "52 (5 O) 1.85 2.07 20.1 20.2 20.8 21.5 0.69", "53 (4 O) 1.82 1.89 -20.5 -20.5 -21.4 -22.3 0.04", "54 (4 O) 1.88 1.90 12.5 12.7 12.9 13.8 0.78", "55 (5 O) 1.87 2.01 -11.1 -11.1 -11.6 -12.3 0.35", "56 (4 O) 1.81 1.87 6.7 6.8 6.8 7.7 0.79", "57 (4 O) 1.83 1.88 12.6 12.6 13.0 14.3 0.50", "58 (4 O) 1.86 1.91 12.9 13.0 13.3 13.8 0.73", "59 (4 O) 1.84 1.87 -15.2 -15.4 -15.9 -17.4 0.25"], "mean_size_of_C_Q_MHz": {"all": {"r²SCAN": 14.4, "LAK": 14.5, "HSE06": 15.0, "semicore r²SCAN": 15.7}, "the 17 with 4 O": {"r²SCAN": 13.0, "LAK": 13.0, "HSE06": 13.5, "semicore r²SCAN": 14.3}, "the 5 with 5 O": {"r²SCAN": 19.0, "LAK": 19.1, "HSE06": 19.7, "semicore r²SCAN": 20.5}}}, "⁶⁷Zn": {"columns": "the atom (and its neighbours), its shortest and longest bonds in Å, C_Q in MHz in r²SCAN, LAK, HSE06 and semicore r²SCAN, and η in r²SCAN", "rows": ["60 (5 O) 1.91 2.22 -14.0 -14.2 -14.7 -14.3 0.82", "61 (5 O) 2.02 2.21 20.2 20.6 20.2 21.4 0.45", "62 (4 O) 1.92 2.07 22.8 23.2 23.1 24.0 0.21", "63 (4 O) 1.93 2.20 -26.3 -26.8 -27.3 -27.6 0.67", "64 (5 O) 2.00 2.28 22.2 22.7 22.2 23.6 0.20", "65 (5 O) 1.98 2.30 18.5 18.8 18.7 19.0 0.06", "66 (4 O) 1.88 2.03 -22.6 -22.8 -23.7 -23.0 0.28", "67 (4 O) 1.94 2.08 21.6 22.0 22.0 22.6 0.41", "68 (6 O) 2.08 2.47 20.1 20.7 20.2 21.2 0.19", "69 (4 O) 1.92 2.04 -18.5 -18.8 -19.2 -19.8 0.95", "70 (5 O) 1.98 2.29 -12.2 -12.4 -12.5 -12.5 0.75", "71 (4 O) 1.87 2.03 21.9 22.3 22.5 22.1 0.76"], "mean_size_of_C_Q_MHz": {"all": {"r²SCAN": 20.1, "LAK": 20.5, "HSE06": 20.5, "semicore r²SCAN": 20.9}, "the 6 with 4 O": {"r²SCAN": 22.3, "LAK": 22.7, "HSE06": 23.0, "semicore r²SCAN": 23.2}, "the 5 with 5 O": {"r²SCAN": 17.4, "LAK": 17.8, "HSE06": 17.7, "semicore r²SCAN": 18.2}}}, "¹⁷O": {"columns": "the atom (and its neighbours), its shortest and longest bonds in Å, C_Q in MHz in r²SCAN, LAK, HSE06 and semicore r²SCAN, and η in r²SCAN", "rows": ["72 (In3GaZn) 1.92 2.51 3.08 2.95 3.24 3.09 0.60", "73 (In2Ga) 1.84 2.11 5.15 4.81 5.40 5.15 0.41", "74 (In2Ga) 1.91 2.17 2.23 2.00 2.32 2.24 0.43", "75 (In2GaZn) 1.90 2.28 -3.03 -2.90 -3.09 -3.03 0.70", "76 (In3) 2.04 2.10 5.29 4.93 5.55 5.27 0.64", "77 (In3Ga) 1.87 2.31 -1.92 -1.89 -1.94 -1.93 0.98", "78 (InGaZn) 1.84 2.13 -4.54 -4.38 -4.70 -4.54 0.61", "79 (Ga2Zn) 1.82 2.18 4.79 4.50 4.96 4.80 0.41", "80 (In3) 2.06 2.14 -3.66 -3.30 -3.94 -3.65 0.98", "81 (In3Ga) 1.95 2.56 -2.04 -1.90 -2.15 -2.00 0.89", "82 (InGa2Zn) 1.86 2.32 -3.21 -3.10 -3.33 -3.22 0.82", "83 (InGa2Zn) 1.89 2.14 2.83 2.71 2.94 2.84 0.58", "84 (In3) 2.00 2.07 5.99 5.64 6.22 5.97 0.11", "85 (In2Ga2) 1.94 2.29 -2.22 -2.14 -2.26 -2.23 0.55", "86 (InGaZn) 1.86 2.04 3.91 3.61 4.12 3.93 0.84", "87 (In2Ga) 1.88 2.26 4.59 4.23 4.87 4.59 0.83", "88 (In2GaZn) 1.97 2.18 -2.19 -2.17 -2.24 -2.19 0.53", "89 (In2Ga) 1.86 2.18 2.85 2.61 3.03 2.86 0.75", "90 (In2GaZn) 1.81 2.47 3.29 3.05 3.47 3.29 0.64", "91 (Ga2Zn) 1.83 1.94 5.74 5.40 5.94 5.75 0.19", "92 (InGaZn) 1.83 2.04 5.46 5.04 5.67 5.46 0.36", "93 (InGa2) 1.81 2.08 5.51 5.06 5.77 5.52 0.24", "94 (In2Ga2) 2.10 2.32 2.37 2.17 2.54 2.38 0.11", "95 (In2GaZn) 1.89 2.28 -2.56 -2.46 -2.65 -2.56 0.87", "96 (In2GaZn) 1.84 2.20 2.31 2.11 2.53 2.32 0.83", "97 (In3Zn) 2.03 2.22 -2.40 -2.37 -2.39 -2.37 0.63", "98 (In2Ga) 1.83 2.13 5.86 5.52 6.08 5.85 0.48", "99 (InGa2) 1.86 2.24 5.39 5.13 5.54 5.40 0.53", "100 (In3Zn) 2.08 2.36 3.55 3.26 3.81 3.57 0.49", "101 (In3Zn2) 2.09 2.48 -2.88 -2.70 -3.05 -2.87 0.17", "102 (In2GaZn) 1.93 2.21 2.80 2.71 2.88 2.79 0.43", "103 (In4) 2.14 2.27 -1.39 -1.31 -1.48 -1.38 0.82", "104 (In3Zn) 1.96 2.22 1.82 1.69 1.93 1.81 0.17", "105 (Ga2Zn) 1.85 2.07 5.71 5.29 5.91 5.71 0.25", "106 (In3Ga) 1.85 2.52 3.05 2.90 3.16 3.05 0.49", "107 (In3Zn) 2.06 2.27 3.09 2.87 3.29 3.08 0.41", "108 (In2Zn) 1.98 2.12 -3.80 -3.53 -4.06 -3.80 0.74", "109 (InGa2Zn) 1.88 2.25 3.71 3.45 3.88 3.72 0.34", "110 (InGaZn) 1.91 2.09 3.57 3.37 3.73 3.57 0.71", "111 (In2GaZn) 2.01 2.19 -2.90 -2.91 -2.88 -2.89 0.48", "112 (In2Ga) 1.88 2.20 4.65 4.39 4.83 4.66 0.67", "113 (In3Ga) 2.02 2.35 3.13 -2.92 3.33 3.12 0.97", "114 (In2Ga) 1.86 2.10 5.31 5.01 5.52 5.31 0.42", "115 (Ga3) 1.86 1.87 5.63 5.27 5.82 5.65 0.50", "116 (In2Zn2) 1.91 2.28 2.95 2.80 3.04 2.94 0.73", "117 (In2GaZn) 1.90 2.28 -2.74 -2.56 -2.88 -2.75 0.35", "118 (In3Ga) 1.92 2.24 -1.49 -1.44 -1.56 -1.50 0.40", "119 (In2Ga) 1.83 2.20 5.09 4.66 5.37 5.10 0.69", "120 (In2Ga) 1.83 2.13 4.52 4.08 4.82 4.52 0.36", "121 (In2Ga) 1.88 2.15 5.61 5.24 5.89 5.62 0.27", "122 (InGa2) 1.83 2.11 4.85 4.49 5.08 4.85 0.47", "123 (In3Ga) 1.98 2.31 1.89 1.81 1.94 1.88 0.64", "124 (In3) 2.05 2.28 4.94 4.54 5.24 4.94 0.60", "125 (In4) 2.09 2.36 1.31 1.14 1.49 1.31 0.57", "126 (In3GaZn) 2.07 2.43 1.42 1.33 1.53 1.42 0.73", "127 (In2Ga) 1.82 2.15 3.67 3.38 3.85 3.67 0.30", "128 (InGaZn) 1.85 2.16 4.47 4.22 4.65 4.46 0.65", "129 (InGa2) 1.87 2.11 5.67 5.31 5.90 5.68 0.76", "130 (In3Ga) 1.94 2.22 2.70 2.51 2.85 2.69 0.50", "131 (InGa2) 1.85 2.07 5.26 4.90 5.45 5.27 0.44", "132 (InGa2) 1.86 2.09 4.81 4.52 4.99 4.81 0.58", "133 (In2Ga) 1.82 2.33 5.39 5.09 5.63 5.41 0.33", "134 (In2Zn2) 1.98 2.15 -1.81 -1.72 -1.88 -1.81 0.49", "135 (In3Ga) 1.91 2.20 -2.48 -2.41 -2.53 -2.48 0.56", "136 (In2Ga) 1.85 2.19 2.75 2.56 2.87 2.76 0.75", "137 (In2Ga2) 1.86 2.18 -1.94 -1.88 -1.99 -1.96 0.78", "138 (In2Zn2) 1.88 2.48 -1.49 -1.43 -1.47 -1.47 0.97", "139 (In2Ga) 1.85 2.10 5.58 5.17 5.84 5.58 0.30", "140 (In3Ga) 1.85 2.35 -2.72 -2.57 -2.83 -2.72 0.69", "141 (In2GaZn) 1.88 2.44 -3.47 -3.33 -3.58 -3.46 0.81", "142 (Ga3) 1.83 1.89 5.18 4.82 5.37 5.21 0.18", "143 (In2Ga) 1.82 2.20 4.22 3.92 4.43 4.23 0.90", "144 (InGaZn2) 1.84 2.29 2.50 2.36 2.63 2.52 0.50", "145 (InGaZn) 1.89 2.09 5.42 5.13 5.60 5.43 0.48", "146 (In2Ga) 1.86 2.20 4.34 3.95 4.60 4.36 0.57", "147 (In2Ga2) 1.83 2.22 -3.01 -2.91 -3.08 -3.01 0.24", "148 (In3) 2.08 2.10 4.70 4.19 5.05 4.70 0.02", "149 (In3Zn) 2.00 2.22 1.00 0.96 1.08 1.00 0.45", "150 (In3Zn) 2.03 2.25 -1.75 -1.64 -1.88 -1.75 0.94", "151 (In2Ga) 1.88 2.28 5.34 4.89 5.64 5.34 0.53", "152 (In3Zn) 1.99 2.20 -1.80 -1.67 -1.94 -1.79 0.65", "153 (In3Ga) 1.94 2.50 3.94 3.63 4.16 3.94 0.36", "154 (In2Zn2) 2.03 2.23 -3.49 -3.29 -3.70 -3.48 0.39", "155 (Ga2Zn) 1.83 1.96 4.09 3.76 4.28 4.10 0.34", "156 (InGa2Zn) 1.91 2.30 -3.59 -3.40 -3.70 -3.61 0.94", "157 (In3Zn) 2.09 2.23 1.98 1.88 2.10 1.98 0.43", "158 (In2GaZn) 1.87 2.23 -2.88 -2.77 -2.94 -2.88 0.53", "159 (In3) 2.04 2.12 4.77 4.49 4.99 4.76 0.65", "160 (GaZn2) 1.80 1.92 5.41 4.95 5.61 5.41 0.62", "161 (In2Ga2) 1.92 2.30 -1.44 -1.45 -1.41 -1.45 0.74", "162 (In3Ga) 1.86 2.38 3.65 3.55 3.74 3.65 0.63", "163 (In2GaZn) 1.83 2.29 -3.89 -3.73 -4.00 -3.88 0.29", "164 (In3Ga) 1.89 2.36 3.12 2.84 3.34 3.14 0.44", "165 (In3Ga) 1.86 2.40 2.58 2.37 2.70 2.59 0.44", "166 (In2Ga2) 1.84 2.39 3.57 3.40 3.71 3.57 0.60", "167 (InGaZn) 1.84 2.05 5.43 5.01 5.64 5.42 0.69", "168 (In2Zn2) 2.05 2.22 2.72 2.46 2.93 2.72 0.53", "169 (In2Ga) 1.90 2.13 5.11 4.82 5.31 5.11 0.36", "170 (InGa2) 1.82 2.25 5.37 4.95 5.63 5.38 0.48", "171 (InGaZn) 1.82 2.31 4.06 3.82 4.22 4.07 0.83", "172 (In2GaZn) 1.98 2.25 -1.95 -1.78 -2.13 -1.95 0.97", "173 (InGa2) 1.85 2.31 -3.88 -3.64 4.06 -3.89 0.99"], "mean_size_of_C_Q_MHz": {"all": {"r²SCAN": 3.61, "LAK": 3.38, "HSE06": 3.78, "semicore r²SCAN": 3.62}, "the 48 with 3 metals": {"r²SCAN": 4.78, "LAK": 4.45, "HSE06": 5.0, "semicore r²SCAN": 4.79}, "the 51 with 4 metals": {"r²SCAN": 2.58, "LAK": 2.44, "HSE06": 2.69, "semicore r²SCAN": 2.58}, "the 3 with 5 metals": {"r²SCAN": 2.46, "LAK": 2.33, "HSE06": 2.61, "semicore r²SCAN": 2.46}}}, "run_times": ["r²SCAN ground state, with core levels and field gradients, in VASP (174 atoms): 596 s on 16 vCPUs (Intel Xeon).", "LAK ground state, with core levels and field gradients, in VASP (174 atoms): 1,084 s on 16 vCPUs (AMD EPYC).", "HSE06 ground state, with core levels and field gradients, in VASP (174 atoms): 4,157 s on 16 vCPUs (Intel Xeon).", "semicore r²SCAN ground state, with core levels and field gradients, in VASP (174 atoms): 2,400 s on 16 vCPUs (Intel Xeon)."]}